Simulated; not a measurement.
{"formula": "Sc3CoAl3Si2", "space_group": "P-62m", "property": "electric field gradients and quadrupole couplings", "method": {"name": "r²SCAN", "program": "dft", "known_error": "In our tests on 74 crystals, 83 quadrupole couplings of various elements lay typically 10% from the measured ones, and within 25% four times in five, though small ones can be far off."}, "notes": ["The gradients are for atoms at rest. Vzz is the tensor's principal value of largest size. A coupling is the size of eQVzz/h, for the isotope's tabulated quadrupole moment Q (Stone, IAEA, INDC(NDS)-0833, 2021)."], "caution": "Some of these results are doubtful; see the notes after them.", "structure": {"cell": {"a": 6.556, "c": 3.966}, "sites": [["Sc", "3f", 0.4062, 0, 0], ["Co", "1a", 0, 0, 0], ["Al", "3g", 0.7648, 0, 0.5], ["Si", "2d", "1/3", "2/3", 0.5]], "relaxed_in": "r²SCAN", "starting_structure": "a calculated one from the Open Quantum Materials Database"}, "values": {"sites": {"Sc": {"Vzz_1e21_V_per_m2": 1.06, "asymmetry": 0.3, "isotope": "45Sc", "quadrupole_coupling_size_MHz": 5.62, "highest_NQR_line_MHz": 1.19}, "Co": {"Vzz_1e21_V_per_m2": 2.21, "asymmetry": 0.0, "isotope": "59Co", "quadrupole_coupling_size_MHz": 22.4, "highest_NQR_line_MHz": 4.8}, "Al": {"Vzz_1e21_V_per_m2": -2.1, "asymmetry": 0.38, "Vzz_axis": "along c", "isotope": "27Al", "quadrupole_coupling_size_MHz": 7.45, "highest_NQR_line_MHz": 2.18}, "Si": {"Vzz_1e21_V_per_m2": -2.23, "asymmetry": 0.0}}}, "ground_state": {"method": "r²SCAN", "program": "dft", "energy_above_hull_meV_per_atom": 0, "magnetic_order": "none"}, "notes_on_the_results": {"notes": ["By Löwdin's projections, Al's p orbital along the axis of Vzz holds 0.98 electrons, and the two across it 0.73 each on average. These counts move charge from anions to cations, so they compare only between sites with like neighbours, and to about 0.03 electron. In our tests such counts followed large changes of a gradient, but not always those of about 10%.", "At Sc, Co and Si, a coarser mesh of k-points may change the gradient by up to a quarter, or by 0.04 × 10²¹ V/m² where it is small."]}, "run_times": {"this_property": ["r²SCAN single point with electric field gradients (9 atoms, 3,549 k-points): 14 s on 16 vCPUs (AMD EPYC).", "r²SCAN single point with electric field gradients (9 atoms, 1,600 k-points): 30 s on 4 vCPUs (AMD EPYC).", "r²SCAN single point (9 atoms, 832 k-points): 26 s on 4 vCPUs (AMD EPYC).", "Together these used 7.5 vCPU-minutes."]}}